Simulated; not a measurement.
{"formula": "CsScVI6", "space_group": "P312", "property": "magnetocrystalline anisotropy and orbital moments", "method": {"name": "r²SCAN with spin–orbit coupling, in the projected form, by second variation", "program": "dft", "known_error": "On insulators with first-row d³ or high-spin d⁵ ions in our tests, it missed the measured anisotropy by up to 0.35 meV per magnetic atom. On eight of those in the DFT code, second variation missed by up to 0.13 meV, which was half of that crystal's measured value, and gave the wrong sign for one with a tiny anisotropy. r²SCAN has no unique form for spins that can tilt. On 60 random magnets with small cells, in the DFT code but with older PAW data and coarser k-meshes, the spin–orbit part in its multicollinear form, which we trust less, differed from the projected form's by a median of 21%, and had the other sign for 6. In the projected form, second variation came within 10% of self-consistent runs for 56 of the 58 of those that had both."}, "notes": ["These values belong to the calculated collinear order, which may well not be the real one, and another order would have others.", "The anisotropy is for 0 K, and includes the dipolar energy. We haven't tested the orbital moments against measurements.", "The remaining notes are on the crystal's structure and ground state.", "In our tests on five chlorides and bromides, the gap in r²SCAN with a U was up to 1.5 eV too narrow.", "r²SCAN+U+rVV10 can choose the wrong magnetic order, or give one to a crystal that really has none."], "caution": "Some of these results are doubtful; see the notes after them.", "values": {"anisotropy_constant_MJ_per_m3": 0.017, "anisotropy_energy_meV_per_magnetic_atom": 0.042, "easy_axis": "c", "direction_is_clear_of_the_known_error": false, "spin_magnetisation_T": 0.09, "orbital_moments_μB": {"spins along c": {"V": 0.017}, "spins along [1 −1 0]": {"V": 0.015}}}, "structure": {"cell": {"a": 7.33, "c": 8.716}, "sites": [["Cs", "1a", 0, 0, 0], ["Sc", "1d", "1/3", "2/3", 0.5], ["V", "1f", "2/3", "1/3", 0.5], ["I", "6l", 0.3605, 0.0022, 0.6891]], "relaxed_in": "r²SCAN+U+rVV10 (U = 1 eV on V)", "starting_structure": "a calculated one from the Alexandria database"}, "ground_state": {"method": "r²SCAN+U+rVV10", "program": "dft", "energy_above_hull_meV_per_atom": 65, "magnetic_order": "ferromagnetic", "kind_of_order_is_decided_in_this_method": false}, "notes_on_the_results": {"notes": ["Spin–orbit coupling is added to the collinear state by second variation. In r²SCAN the spin moments within atomic spheres are V 2.66 μB. This calculation leaves out the U, so its moments and gap differ from the ground state's. Without spin–orbit coupling, and on a rough k-mesh, the gap is about 1.6 eV.", "The easy axis comes out as c. Spins at right angles to it, along [1 −1 0], cost 0.042 meV per magnetic atom more, so K = 0.0166 MJ/m³, to within about 0.0001 from the k-points and their smearing. K is less than semilocal functionals usually miss by in an insulator, so which direction is easier isn't settled.", "In meV per magnetic atom, the energy along [1 −1 0] less that along c is made of +0.045 from spin–orbit coupling in second variation and −0.003 from the dipolar fields between the atoms (without a sample's shape). Half the change in each element's spin–orbit energy is Cs −0.001, Sc −0.001, V +0.007, I +0.041. That splits what two elements cause together equally between them, and would add up to the first part if second order were exact.", "Orbital moments are means over a site's atoms, projected on orthogonalised (Löwdin) atomic orbitals, in second variation, and positive where parallel to the atom's spin.", "The anisotropy field 2|K|/M would be 0.48 T and the hardness 1.68, but no field, magnetic hardness or energy product is given as a value, since K's sign isn't settled.", "The dipolar part is summed over the spin density of the run without spin–orbit coupling. It leaves out each atom's field on itself, taking an atom to be all the points that lie nearest to it.", "In its projected form, r²SCAN sees the spin density only along the direction that is being tested, so a tilt of the spins away from that direction has no exchange field.", "The finest k-mesh has 192 points, with a smearing of 0.05 eV. The directions are compared by their free energies at that smearing. The PAW data and the cutoff, of 429 eV, are the defaults of the DFT code.", "The remaining notes are on the crystal's structure and ground state.", "The magnetic order is undecided, since the lowest states are too close to rank with confidence. The spins lie 7.3 Å or more apart and hardly couple, so they would be paramagnetic at all but the lowest temperatures."]}, "run_times": {"this_property": ["r²SCAN single point (9 atoms, 24 k-points, spin-polarised): 13 s on 4 vCPUs (Intel Xeon).", "NumPy and SciPy, dipolar sum over the spin density: 8 s on 4 vCPUs (Intel Xeon).", "r²SCAN single point with force-theorem magnetic anisotropy, continued from the converged state, 2 runs (9 atoms, 24 k-points, spin-polarised): 39 s and 94 s (192-point k-mesh for the non-self-consistent bands) on 4 vCPUs (Intel Xeon).", "Together these used 10 vCPU-minutes."]}}